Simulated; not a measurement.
{"series": "Si–Si + H₂O → Si–OH + H–Si, at the vacancy that O200 leaves in a stack of SiO₂ on Si(001) (model 3), and in stacks of the same bonding, by the channel's share of Ge", "what_changes": "the channel's share of Ge", "about": "These values are gathered from the members' own records, and the series may have further members that aren't given here. A pair of members is compared in the methods that have both. The methods disagree on it if two put it in opposite orders, each by more than any stated margin, and it's otherwise too close to tell if one is within that margin. Signs are counted likewise. A percentage is null where the mean size is within the margin. Agreement between methods doesn't show that they're right.", "quantities": [{"quantity": "the barrier from the start, in eV", "methods_and_checks": [{"for": ["0%: a vacancy of O, with Si"], "about": "Plane-wave PAW DFT, with waves that fade out about a cutoff of 510 eV and end at 561, the one k-point (¼, ¼, ¼) and 0.01 eV of Gaussian smearing. A learned potential proposed each route, and r²SCAN and HSE06 each relaxed its ends and its elastic band, unless a member's note says otherwise. The other hybrids are single points on HSE06's path, and the other functionals on r²SCAN's. Each member has its own lowest route, so the partner atoms can differ, as well as what the series changes. A route has a start and an end. Each is this route's own local minimum, with the reactants or the products side by side, and their lowest form can lie well under it. A site alone was relaxed once from the clean stack's structure, with no search for lower forms. Against 10 measured activation energies of H₂'s reaction with dangling bonds and of the H's loss, with zero-point terms, HSE06 was 0.35 eV off on average (16% of their size). That missed our marks, but beat predicting no change between like cases. The others' mean misses were: HISS 0.36 eV (17%), r²SCAN 0.39 eV (18%). At the Si and Ge of a channel, its barriers counted from H₂ in the gas were on average 0.33 eV too low (21%), and its energies to free an H atom 0.48 eV too high (18%). Some of the measured barriers count from H₂ dissolved in the oxide, which could move that first error by 0.1 eV (6%) either way. Those are all in Si, SiGe, SiC or SiO₂, and no other material's, passivant's or step's energy was checked. On SiO₂ on Si(001) (model 3): The disorder of so small a cell leaves a built-in field of about 0.5 V/nm in the film, in HSE06, which shifts its levels with depth."}, {"for": ["25%: a vacancy of O, with Si₀.₇₅Ge₀.₂₅"], "about": "Plane-wave PAW DFT, with waves that fade out about a cutoff of 510 eV and end at 561, the one k-point (¼, ¼, ¼) and 0.01 eV of Gaussian smearing. A learned potential proposed each route, and r²SCAN and HSE06 each relaxed its ends and its elastic band, unless a member's note says otherwise. The other hybrids are single points on HSE06's path, and the other functionals on r²SCAN's. Each member has its own lowest route, so the partner atoms can differ, as well as what the series changes. A route has a start and an end. Each is this route's own local minimum, with the reactants or the products side by side, and their lowest form can lie well under it. A site alone was relaxed once from the clean stack's structure, with no search for lower forms. Against 10 measured activation energies of H₂'s reaction with dangling bonds and of the H's loss, with zero-point terms, HSE06 was 0.35 eV off on average (16% of their size). That missed our marks, but beat predicting no change between like cases. The others' mean misses were: HISS 0.36 eV (17%), r²SCAN 0.39 eV (18%). At the Si and Ge of a channel, its barriers counted from H₂ in the gas were on average 0.33 eV too low (21%), and its energies to free an H atom 0.48 eV too high (18%). Some of the measured barriers count from H₂ dissolved in the oxide, which could move that first error by 0.1 eV (6%) either way. Those are all in Si, SiGe, SiC or SiO₂, and no other material's, passivant's or step's energy was checked. On SiO₂ on strained Si₀.₇₅Ge₀.₂₅(001): The disorder of so small a cell leaves a built-in field of about 0.5 V/nm in the film, in HSE06, which shifts its levels with depth. The alloy's order has two planes of pure Si and two of half Ge in turn, which a trend with depth will follow. The three planes beside interface 2 have no Ge."}], "members": [{"member": "0%: a vacancy of O, with Si", "HSE06": 1.01, "HISS": 1.05, "r²SCAN": 1.02, "r²SCAN+rVV10": 1.04, "RPBE": 1.05}, {"member": "25%: a vacancy of O, with Si₀.₇₅Ge₀.₂₅", "HSE06": 1.08, "HISS": 1.1, "r²SCAN": 1.07, "r²SCAN+rVV10": 1.09, "RPBE": 1.13}], "agreement": {"margin": 0.05, "all methods": {"on_each_member's_sign": {"agree": 2, "disagree": 0}, "on_each_pair's_order": {"agree": 0, "disagree": 0, "too_close_to_tell": 1}}, "HISS against HSE06": {"on_each_member's_sign": {"agree": 2, "disagree": 0}, "on_each_pair's_order": {"agree": 0, "disagree": 0, "too_close_to_tell": 1}, "mean_difference": 0.03, "mean_absolute_difference_as_percent_of_the_mean_size": 2.9, "mean_absolute_difference_in_changes_between_members_as_percent_of_their_mean_size": 28.6}, "r²SCAN against HSE06": {"on_each_member's_sign": {"agree": 2, "disagree": 0}, "on_each_pair's_order": {"agree": 0, "disagree": 0, "too_close_to_tell": 1}, "mean_difference": 0.0, "mean_absolute_difference_as_percent_of_the_mean_size": 1.0, "mean_absolute_difference_in_changes_between_members_as_percent_of_their_mean_size": 28.6}, "r²SCAN+rVV10 against HSE06": {"on_each_member's_sign": {"agree": 2, "disagree": 0}, "on_each_pair's_order": {"agree": 0, "disagree": 0, "too_close_to_tell": 1}, "mean_difference": 0.02, "mean_absolute_difference_as_percent_of_the_mean_size": 1.9, "mean_absolute_difference_in_changes_between_members_as_percent_of_their_mean_size": 28.6}, "RPBE against HSE06": {"on_each_member's_sign": {"agree": 2, "disagree": 0}, "on_each_pair's_order": {"agree": 1, "disagree": 0}, "mean_difference": 0.045, "mean_absolute_difference_as_percent_of_the_mean_size": 4.3, "mean_absolute_difference_in_changes_between_members_as_percent_of_their_mean_size": 14.3}}}, {"quantity": "the reverse barrier, in eV", "methods_and_checks": [{"for": ["0%: a vacancy of O, with Si"], "about": "Plane-wave PAW DFT, with waves that fade out about a cutoff of 510 eV and end at 561, the one k-point (¼, ¼, ¼) and 0.01 eV of Gaussian smearing. A learned potential proposed each route, and r²SCAN and HSE06 each relaxed its ends and its elastic band, unless a member's note says otherwise. The other hybrids are single points on HSE06's path, and the other functionals on r²SCAN's. Each member has its own lowest route, so the partner atoms can differ, as well as what the series changes. A route has a start and an end. Each is this route's own local minimum, with the reactants or the products side by side, and their lowest form can lie well under it. A site alone was relaxed once from the clean stack's structure, with no search for lower forms. Against 10 measured activation energies of H₂'s reaction with dangling bonds and of the H's loss, with zero-point terms, HSE06 was 0.35 eV off on average (16% of their size). That missed our marks, but beat predicting no change between like cases. The others' mean misses were: HISS 0.36 eV (17%), r²SCAN 0.39 eV (18%). At the Si and Ge of a channel, its barriers counted from H₂ in the gas were on average 0.33 eV too low (21%), and its energies to free an H atom 0.48 eV too high (18%). Some of the measured barriers count from H₂ dissolved in the oxide, which could move that first error by 0.1 eV (6%) either way. Those are all in Si, SiGe, SiC or SiO₂, and no other material's, passivant's or step's energy was checked. On SiO₂ on Si(001) (model 3): The disorder of so small a cell leaves a built-in field of about 0.5 V/nm in the film, in HSE06, which shifts its levels with depth."}, {"for": ["25%: a vacancy of O, with Si₀.₇₅Ge₀.₂₅"], "about": "Plane-wave PAW DFT, with waves that fade out about a cutoff of 510 eV and end at 561, the one k-point (¼, ¼, ¼) and 0.01 eV of Gaussian smearing. A learned potential proposed each route, and r²SCAN and HSE06 each relaxed its ends and its elastic band, unless a member's note says otherwise. The other hybrids are single points on HSE06's path, and the other functionals on r²SCAN's. Each member has its own lowest route, so the partner atoms can differ, as well as what the series changes. A route has a start and an end. Each is this route's own local minimum, with the reactants or the products side by side, and their lowest form can lie well under it. A site alone was relaxed once from the clean stack's structure, with no search for lower forms. Against 10 measured activation energies of H₂'s reaction with dangling bonds and of the H's loss, with zero-point terms, HSE06 was 0.35 eV off on average (16% of their size). That missed our marks, but beat predicting no change between like cases. The others' mean misses were: HISS 0.36 eV (17%), r²SCAN 0.39 eV (18%). At the Si and Ge of a channel, its barriers counted from H₂ in the gas were on average 0.33 eV too low (21%), and its energies to free an H atom 0.48 eV too high (18%). Some of the measured barriers count from H₂ dissolved in the oxide, which could move that first error by 0.1 eV (6%) either way. Those are all in Si, SiGe, SiC or SiO₂, and no other material's, passivant's or step's energy was checked. On SiO₂ on strained Si₀.₇₅Ge₀.₂₅(001): The disorder of so small a cell leaves a built-in field of about 0.5 V/nm in the film, in HSE06, which shifts its levels with depth. The alloy's order has two planes of pure Si and two of half Ge in turn, which a trend with depth will follow. The three planes beside interface 2 have no Ge."}], "members": [{"member": "0%: a vacancy of O, with Si", "HSE06": 2.18, "HISS": 2.47, "r²SCAN": 2.2, "r²SCAN+rVV10": 2.16, "RPBE": 1.87}, {"member": "25%: a vacancy of O, with Si₀.₇₅Ge₀.₂₅", "HSE06": 2.19, "HISS": 2.48, "r²SCAN": 2.21, "r²SCAN+rVV10": 2.17, "RPBE": 1.86}], "agreement": {"margin": 0.05, "all methods": {"on_each_member's_sign": {"agree": 2, "disagree": 0}, "on_each_pair's_order": {"agree": 0, "disagree": 0, "too_close_to_tell": 1}}, "HISS against HSE06": {"on_each_member's_sign": {"agree": 2, "disagree": 0}, "on_each_pair's_order": {"agree": 0, "disagree": 0, "too_close_to_tell": 1}, "mean_difference": 0.29, "mean_absolute_difference_as_percent_of_the_mean_size": 13.3, "mean_absolute_difference_in_changes_between_members_as_percent_of_their_mean_size": null}, "r²SCAN against HSE06": {"on_each_member's_sign": {"agree": 2, "disagree": 0}, "on_each_pair's_order": {"agree": 0, "disagree": 0, "too_close_to_tell": 1}, "mean_difference": 0.02, "mean_absolute_difference_as_percent_of_the_mean_size": 0.9, "mean_absolute_difference_in_changes_between_members_as_percent_of_their_mean_size": null}, "r²SCAN+rVV10 against HSE06": {"on_each_member's_sign": {"agree": 2, "disagree": 0}, "on_each_pair's_order": {"agree": 0, "disagree": 0, "too_close_to_tell": 1}, "mean_difference": -0.02, "mean_absolute_difference_as_percent_of_the_mean_size": 0.9, "mean_absolute_difference_in_changes_between_members_as_percent_of_their_mean_size": null}, "RPBE against HSE06": {"on_each_member's_sign": {"agree": 2, "disagree": 0}, "on_each_pair's_order": {"agree": 0, "disagree": 0, "too_close_to_tell": 1}, "mean_difference": -0.32, "mean_absolute_difference_as_percent_of_the_mean_size": 14.6, "mean_absolute_difference_in_changes_between_members_as_percent_of_their_mean_size": null}}}, {"quantity": "the reaction energy, in eV", "methods_and_checks": [{"for": ["0%: a vacancy of O, with Si"], "about": "Plane-wave PAW DFT, with waves that fade out about a cutoff of 510 eV and end at 561, the one k-point (¼, ¼, ¼) and 0.01 eV of Gaussian smearing. A learned potential proposed each route, and r²SCAN and HSE06 each relaxed its ends and its elastic band, unless a member's note says otherwise. The other hybrids are single points on HSE06's path, and the other functionals on r²SCAN's. Each member has its own lowest route, so the partner atoms can differ, as well as what the series changes. A route has a start and an end. Each is this route's own local minimum, with the reactants or the products side by side, and their lowest form can lie well under it. A site alone was relaxed once from the clean stack's structure, with no search for lower forms. Against 10 measured activation energies of H₂'s reaction with dangling bonds and of the H's loss, with zero-point terms, HSE06 was 0.35 eV off on average (16% of their size). That missed our marks, but beat predicting no change between like cases. The others' mean misses were: HISS 0.36 eV (17%), r²SCAN 0.39 eV (18%). At the Si and Ge of a channel, its barriers counted from H₂ in the gas were on average 0.33 eV too low (21%), and its energies to free an H atom 0.48 eV too high (18%). Some of the measured barriers count from H₂ dissolved in the oxide, which could move that first error by 0.1 eV (6%) either way. Those are all in Si, SiGe, SiC or SiO₂, and no other material's, passivant's or step's energy was checked. On SiO₂ on Si(001) (model 3): The disorder of so small a cell leaves a built-in field of about 0.5 V/nm in the film, in HSE06, which shifts its levels with depth."}, {"for": ["25%: a vacancy of O, with Si₀.₇₅Ge₀.₂₅"], "about": "Plane-wave PAW DFT, with waves that fade out about a cutoff of 510 eV and end at 561, the one k-point (¼, ¼, ¼) and 0.01 eV of Gaussian smearing. A learned potential proposed each route, and r²SCAN and HSE06 each relaxed its ends and its elastic band, unless a member's note says otherwise. The other hybrids are single points on HSE06's path, and the other functionals on r²SCAN's. Each member has its own lowest route, so the partner atoms can differ, as well as what the series changes. A route has a start and an end. Each is this route's own local minimum, with the reactants or the products side by side, and their lowest form can lie well under it. A site alone was relaxed once from the clean stack's structure, with no search for lower forms. Against 10 measured activation energies of H₂'s reaction with dangling bonds and of the H's loss, with zero-point terms, HSE06 was 0.35 eV off on average (16% of their size). That missed our marks, but beat predicting no change between like cases. The others' mean misses were: HISS 0.36 eV (17%), r²SCAN 0.39 eV (18%). At the Si and Ge of a channel, its barriers counted from H₂ in the gas were on average 0.33 eV too low (21%), and its energies to free an H atom 0.48 eV too high (18%). Some of the measured barriers count from H₂ dissolved in the oxide, which could move that first error by 0.1 eV (6%) either way. Those are all in Si, SiGe, SiC or SiO₂, and no other material's, passivant's or step's energy was checked. On SiO₂ on strained Si₀.₇₅Ge₀.₂₅(001): The disorder of so small a cell leaves a built-in field of about 0.5 V/nm in the film, in HSE06, which shifts its levels with depth. The alloy's order has two planes of pure Si and two of half Ge in turn, which a trend with depth will follow. The three planes beside interface 2 have no Ge."}], "members": [{"member": "0%: a vacancy of O, with Si", "HSE06": -1.17, "HISS": -1.42, "r²SCAN": -1.18, "r²SCAN+rVV10": -1.12, "RPBE": -0.82}, {"member": "25%: a vacancy of O, with Si₀.₇₅Ge₀.₂₅", "HSE06": -1.11, "HISS": -1.38, "r²SCAN": -1.14, "r²SCAN+rVV10": -1.08, "RPBE": -0.73}], "agreement": {"margin": 0.05, "all methods": {"on_each_member's_sign": {"agree": 2, "disagree": 0}, "on_each_pair's_order": {"agree": 0, "disagree": 0, "too_close_to_tell": 1}}, "HISS against HSE06": {"on_each_member's_sign": {"agree": 2, "disagree": 0}, "on_each_pair's_order": {"agree": 0, "disagree": 0, "too_close_to_tell": 1}, "mean_difference": -0.26, "mean_absolute_difference_as_percent_of_the_mean_size": 22.8, "mean_absolute_difference_in_changes_between_members_as_percent_of_their_mean_size": 33.3}, "r²SCAN against HSE06": {"on_each_member's_sign": {"agree": 2, "disagree": 0}, "on_each_pair's_order": {"agree": 0, "disagree": 0, "too_close_to_tell": 1}, "mean_difference": -0.02, "mean_absolute_difference_as_percent_of_the_mean_size": 1.8, "mean_absolute_difference_in_changes_between_members_as_percent_of_their_mean_size": 33.3}, "r²SCAN+rVV10 against HSE06": {"on_each_member's_sign": {"agree": 2, "disagree": 0}, "on_each_pair's_order": {"agree": 0, "disagree": 0, "too_close_to_tell": 1}, "mean_difference": 0.04, "mean_absolute_difference_as_percent_of_the_mean_size": 3.5, "mean_absolute_difference_in_changes_between_members_as_percent_of_their_mean_size": 33.3}, "RPBE against HSE06": {"on_each_member's_sign": {"agree": 2, "disagree": 0}, "on_each_pair's_order": {"agree": 1, "disagree": 0}, "mean_difference": 0.365, "mean_absolute_difference_as_percent_of_the_mean_size": 32.0, "mean_absolute_difference_in_changes_between_members_as_percent_of_their_mean_size": 50.0}}}]}